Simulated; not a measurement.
{"formula": "YGa4", "space_group": "Imma", "property": "relaxed structure and formation energy", "method": {"name": "r²SCAN", "program": "dft", "known_error": "On alloys and other crystals with few anions or none in our tests, it missed measured formation enthalpies by 0.05 eV per atom and volumes by 1.5% on average. Its competing phases and elements may have used any of our builds. Put on one zero, their energies agreed within 0.13 meV per atom in nine of ten, but about one magnetic run in fifty ended in another state."}, "notes": ["The hull is built from a list of measured and predicted phases of these elements, in the same method. Most of those were relaxed by a learned potential and then loosely by DFT, which in a few left the potential's cell as it was.", "In our tests the cohesive energies of 22 transition metals missed by 0.4 eV per atom on average, and a compound carries its elements' errors in proportion.", "The states at the Fermi level are averaged over about 0.1 eV.", "A label such as Ga1 counts that element's sites, in the structure's order.", "The formation energy is relative to hcp Y (ferromagnetic in r²SCAN, unlike the real metal; the moments lower that metal by about 40 meV per Y atom) and α-Ga."], "caution": "Some of these results are doubtful; see the notes after them.", "structure": {"cell": {"a": 4.439, "b": 6.281, "c": 13.428}, "sites": [["Y", "4e", 0, 0.25, 0.3851], ["Ga", "4a", 0, 0, 0], ["Ga", "4e", 0, 0.25, 0.6073], ["Ga", "8h", 0, 0.0423, 0.8016]], "relaxed_in": "r²SCAN", "before_relaxation": {"source": "a calculated one from the Alexandria database", "space_group": "Imma", "cell": {"a": 4.533, "b": 6.278, "c": 13.532}, "sites": [["Y", "4e", 0, 0.25, 0.3859], ["Ga", "4a", 0, 0, 0], ["Ga", "4e", 0, 0.25, 0.608], ["Ga", "8h", 0, 0.0389, 0.8007]]}}, "values": {"formation_energy_eV_per_atom": -0.434, "energy_above_hull_meV_per_atom": 41, "cohesive_energy_eV_per_atom": 3.53, "band_gap_eV": 0.0, "states_at_fermi_level_per_eV_per_atom": 0.34, "unenhanced_sommerfeld_coefficient_mJ_per_K2_per_mol_of_atoms": 0.8, "density_g_per_cm3": 6.53, "volume_Å3_per_atom": 18.72, "magnetic_order": "none", "dimensions_of_bonding": 3, "is_polar": false, "nearest_neighbours_Å": {"Ga–Ga": 2.61, "Y–Ga": 2.98}, "neighbours": {"Y": "13 Ga at 2.98 to 3.14 Å", "Ga1": "8 Ga (2 at 2.68, 4 at 3.08 and 2 at 3.14 Å, the nearest two 180° apart) and 4 Y at 3.13 Å [cuboctahedron]", "Ga2": "10 Ga (4 at 2.85, 2 at 2.92 and 4 at 3.08 Å) and 3 Y (1 at 2.98 and 2 at 3.14 Å)", "Ga3": "7 Ga at 2.61 to 2.92 Å and 3 Y (2 at 3.09 and 1 at 3.11 Å)"}, "lowest_mixture_of_other_formulas": [{"formula": "YGa6", "space_group": "P4/nbm", "share_of_atoms": 0.56, "formation_energy_eV_per_atom": -0.345, "structure_is_from": "the Materials Project"}, {"formula": "Y3Ga8", "space_group": "C2/m", "share_of_atoms": 0.44, "formation_energy_eV_per_atom": -0.64, "structure_is_by_analogy": true}], "energy_above_that_mixture_meV_per_atom": 41}, "notes_on_the_results": {"notes": ["DFT reaches this structure both by itself and after a learned potential has taken the relaxation's first steps. No distortion of lower symmetry was looked for, except any that an order of spins or orbitals brings, so the crystal may be unstable against one.", "Another structure of this formula, one built by analogy with a form of CaYGa₃, in space group P2_1/m, lies 39 meV per atom below the crystal. That structure has a formation energy of −0.473 eV per atom and 19.6 Å³ per atom, and is listed with 10 atoms in its primitive cell. On its own mesh of k-points, that structure's gap is zero in r²SCAN.", "No moments survive from a start with parallel spins."]}, "run_times": {"relaxation_and_ground_state": ["The learned potential PET-MAD, first guess at the structure, which DFT may not use (10 atoms): 13 s on 4 vCPUs (AMD EPYC).", "r²SCAN single point, 5 runs (10 atoms): from 10 s (200 k-points, light settings) to 19 s (480 k-points) on 4 vCPUs (AMD EPYC), summing to 71 s.", "r²SCAN relaxation, 2 runs (10 atoms): 12 s (480 k-points, 4 steps) and 14 s (192 k-points, 11 steps) on 16 vCPUs (AMD EPYC).", "r²SCAN relaxation (10 atoms, 72 k-points, 5 steps): 15 s on 4 vCPUs (AMD EPYC).", "r²SCAN single point with band energies (10 atoms, 243 k-points, bands at 220 k-points): 11 s on 16 vCPUs (AMD EPYC).", "Together these used 16 vCPU-minutes."]}}